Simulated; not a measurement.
{"formula": "Li2B2Se5", "space_group": "C2/c", "property": "band gap under pressure", "method": {"name": "r²SCAN, from cells of slightly less and more volume with the shape and atoms relaxed, at 0 K", "program": "dft", "known_error": "In our tests of r²SCAN on nine mostly stiff crystals without moments, the gap's dE/d ln V was on average 1.0 eV from the measured one and its dE/dP 7 meV per GPa, though a soft crystal's error per GPa can be many times that."}, "notes": ["The remaining notes are on the crystal's structure and ground state.", "The gap in r²SCAN is typically 20 to 30% too narrow, by our tests."], "caution": "Some of these results are doubtful; see the notes after them.", "structure": {"cell": {"a": 10.71, "b": 5.333, "c": 12.472, "beta": 109.99}, "sites": [["Li", "8f", 0.1237, 0.0207, 0.4323], ["B", "8f", 0.141, 0.4475, 0.7077], ["Se", "4e", 0, 0.7543, 0.25], ["Se", "8f", 0.0655, 0.3384, 0.061], ["Se", "8f", 0.245, 0.3195, 0.3391]], "relaxed_in": "r²SCAN", "starting_structure": "a measured one from the Crystallography Open Database"}, "values": {"gap_slope_with_pressure_meV_per_GPa": -9.4, "gap_slope_with_log_volume_eV": 0.43, "least_direct_gap_slope_with_log_volume_eV": 0.49, "hydrostatic_bulk_modulus_GPa": 45.1}, "ground_state": {"method": "r²SCAN", "program": "dft", "energy_above_hull_meV_per_atom": 0, "band_gap_eV": 1.96, "magnetic_order": "none"}, "notes_on_the_results": {"notes": ["With 2% less and more volume (steps of 0.02 in ln V), and the shape and atoms relaxed, the pressure changes by +0.95 and −0.86 GPa, which is a bulk modulus of 45.1 GPa. Each 1% of volume changes a by 0.28%, b by 0.40% and c by 0.37%, and the angles too.", "The r²SCAN gap changes by −10 meV when squeezed and by +8 meV when stretched, so dE/d ln V is 0.43 eV and dE/dP is −9.4 meV per GPa.", "The least direct gap changes by −11 meV when squeezed and by +9 meV when stretched, so its dE/d ln V is 0.49 eV and its dE/dP is −10.8 meV per GPa.", "A slope of under 1 eV in the volume is within the method's error, so even its sign is unsure."]}, "run_times": {"this_property": ["r²SCAN relaxation in a fixed cell, 7 runs (18 atoms, 128 k-points): from 14 s (1 step) to 32 s (5 steps) on 16 vCPUs (AMD EPYC), summing to 2.7 min.", "r²SCAN single point with band energies, 3 runs (18 atoms, 36 k-points, bands at 41 k-points): 9 to 11 s each on 16 vCPUs (AMD EPYC), summing to 30 s.", "Together these used 52 vCPU-minutes."]}}